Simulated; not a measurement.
{"defect": "a dangling bond on N, backed by two Si", "passivant": "F", "place": "0.2 Å into the Si₀.₇₅Ge₀.₂₅ from interface 2, strained Si₀.₇₅Ge₀.₂₅(110) under nitrided SiO₂", "stack": "nitrided SiO₂ on strained Si₀.₇₅Ge₀.₂₅(110)", "series": ["one dangling bond's passivants (at H131, a dangling bond on N, backed by two Si) in a stack of nitrided SiO₂ on strained Si₀.₇₅Ge₀.₂₅(110), by the passivant", "F on the dangling bonds in a stack of nitrided SiO₂ on strained Si₀.₇₅Ge₀.₂₅(110)", "F, at the dangling bond that H131 leaves in a stack of nitrided SiO₂ on Si(110), and in stacks of the same bonding, by the channel's share of Ge"], "model": "The clean cell has 235 atoms and is 10.9 × 11.5 Å in the plane. It repeats 19 Å of Si₀.₇₅Ge₀.₂₅ and 13 Å of amorphous SiO₂, with no vacuum. In the plane the Si₀.₇₅Ge₀.₂₅ has r²SCAN's lattice constant of Si (a = 5.444 Å). The alloy has its share of Ge in each plane, at random, but its atoms that bond to the film's anions are all Si, and so are those that bear H. Its band edges are those of a 16-atom cell, which in r²SCAN lay within 0.06 eV (about 10% of the gap) of the mean of six random 64-atom ones. The film is one small, fully bonded network of about 2.3 g/cm³, which stands in for the glass. It has five N atoms near interface 1 and three near interface 2, but its band edges and permittivity are taken as the pure oxide's. The channel's atoms with one, two and three bonds to O or N number 11, 0 and 0 at interface 1, and 10, 0 and 1 at interface 2. The cell has the bonds of a model of nitrided SiO₂ on Si(110). That is one of 48 networks that were annealed by switching bonds under a model of springs, with four H atoms on chosen sorts of site. The learned potential PET-MAD relaxed the lowest, and r²SCAN chose among eight for a low energy, a clean gap, a small field in the channel and a usual density. The cell was aged until 47 anneals and pushes with PET-MAD proposed nothing that r²SCAN put 0.01 eV lower. r²SCAN then relaxed its atoms and its period. A real interface has many local structures, and this is only one.", "method": "Plane-wave PAW DFT in our DFT code, with waves that fade out about a cutoff of 510 eV and end at 561, the one k-point (¼, ¼, ¼) and 0.01 eV of Gaussian smearing. The meta-GGA r²SCAN and the screened hybrid HSE06 each relaxed all the atoms, at a fixed lattice. The learned potential PET-MAD, which knows no charge, relaxed 21 starts of the bare defect and 40 with the passivant, and proposed their forms. Rough neutral single points, and then the relaxed states' orbitals, suggested which charges could be stable with the Fermi level between about -1.6 and 2.5 eV on HSE06's scale below. No charge past ±4 was tried, nor past ±2 in a cell that differs from the clean one only by an O atom or an added H. r²SCAN relaxed the likeliest forms, and any that were built by rule, with the charge +4, +1, 0 or −1 when bare and 0 with the passivant. In each charge that the passivated one held, it also relaxed any new form among the lowest two that another learned potential found from those forms and 32 or more distortions. For the passivated defect that search had two rounds, whose starts and forms are counted together, repeats included. The second had more and other distortions, and handed up to twice as many forms to r²SCAN. HSE06 relaxed the lowest of them, and further starts. Each charge's lowest state was then solved again with a free spin and a search for lower electronic states. A charge counts only if it stays at the defect, and its periodic images are removed by this study's own solution of Komsa and Pasquarello's model for layered dielectrics. The single points are only of the charges that HSE06 holds. So small a cell can't show a shallow level. A layer's band edges are calculated apart, in the same functional on a k-mesh, and lined up by the potential at its inner atoms. They are the bulk material's, and lack a thin layer's confinement, though a monolayer's are those of the lone sheet. A crystal's have r²SCAN's shift from spin–orbit coupling, which nothing else has, and a glass's lie in the tails of its bands. No energy has vibrations or temperature.", "known_errors": "Against 10 measured activation energies of H₂'s reaction with dangling bonds and of the H's loss, with zero-point terms, HSE06 was 0.35 eV off on average (16% of their size). That missed our marks, but beat predicting no change between like cases. The others' mean misses were: HISS 0.36 eV (17%), r²SCAN 0.39 eV (18%). At the Si and Ge of a channel, its barriers counted from H₂ in the gas were on average 0.33 eV too low (21%), and its energies to free an H atom 0.48 eV too high (18%). Some of the measured barriers count from H₂ dissolved in the oxide, which could move that first error by 0.1 eV (6%) either way. Those are all in Si, SiGe, SiC or SiO₂, and no other material's, passivant's or step's energy was checked. r²SCAN's anharmonic X–H stretches were on average 2.6% from 12 measured ones, some of them on free surfaces. That failed our check, as it did no better between like cases than predicting no change. Against 10 measured levels of dangling bonds at Si and SiC under SiO₂, HSE06 was 0.58 eV off on average (28% of the gap). That failed our check, as it did no better between like cases than predicting no change. On Si its +1/0 levels were on average 0.31 eV too low (28%), and its 0/−1 levels 0.13 eV too high (12%). On SiC those of a C adatom over a second-layer C, which may not be the measured centre, were 2.01 eV too high (62%). Against 46 measured levels of main-group defects in bulk crystals, placed in the middle of such stacks' channels, HSE06 gave a value for 43, and was 0.13 eV off on average (7% of the gap). That missed our marks, but beat predicting no change between like cases. Against 24 measured levels of transition metals placed likewise, HSE06 was 0.18 eV off on average (13% of the gap). That passed our check. Against 9 measured levels in insulators, which are less surely assigned, HSE06 gave a value for 7, and was 0.54 eV off on average (8% of the insulator's calculated gap), mostly too low. That missed our marks, but beat predicting no change between like cases. Against 36 measured valence offsets at insulators, HSE06 was 0.73 eV off on average (36% of their size), mostly too low. That missed our marks, but beat predicting no change between like cases. HSE06's isotropic hyperfine couplings were a median of 22% from 9 measured ones. That missed our marks, but beat predicting no change between like cases. A 4×4 k-mesh moved r²SCAN's formation energies of seven defects by up to 0.03 eV (about 1%) in a stack on Si that is 12 Å wide, and a Si vacancy's by 0.18 eV (about 5%) in one of 11 Å. The search for forms had one round unless the method says two, and it can miss a lower one, above all in a glass. After one round, a harder search put some charge over 0.1 eV lower in r²SCAN in 18 of 70 random defects, by 0.55 eV on average (19% of those formation energies) and up to 1.3. After two, a third round did so in 8 of 50 others, by 0.47 eV on average (23% of those formation energies) and up to 1.0. A state with fewer than two unpaired electrons had our DFT code's light search for lower electronic states, and its standard one lowered none of 180 such states. In 139 defects, VASP's r²SCAN levels on the same structures differed by 0.02 eV on average (0.8% of the first layer's HSE06 gap). In 73 cases drawn at random, a wider search from another seed found a passivated form over 0.1 eV lower in r²SCAN for 21, by up to 3.44 eV (74% of its binding energy). In 69 cases, VASP's r²SCAN binding energy on the same structures differed by 0.03 eV on average (0.5%).", "notes": ["The stack was built round an H atom at this site, so a larger passivant may have less room than one that was there as the insulator grew.", "In each charge the search preferred forms in which the passivant stays as a cap on that atom. One with other bonds can be lower.", "The lone interstitial: In HSE06's charge −1 it brings the new bond Si166–F236.", "Where a charge has rebonded, that goes into its binding and reaction energies too.", "Bare: In HSE06's charge +1 and 0 every held start rebonded, so that the defect left the site at which it was made, or spread into the glass. A level to a charge that stayed includes that rearrangement, which needn't be undone when the carrier returns.", "Bare: At a level outside the gap of Si₀.₇₅Ge₀.₂₅, one of the two charges would in time give its carrier to those bands. It stays at the defect here, since this thin cell's gap is wider or its own atoms hold it.", "With the passivant: No other charge was run, as no form had an orbital at the defect that could take one in that range. This cell can't show a shallow level.", "With the passivant: The defect may have further levels in its own layer's wider gap, since a charge whose orbital lies in the bands of Si₀.₇₅Ge₀.₂₅ can't be kept on it here."], "conventions": "Edges, levels and orbitals count from each functional's own valence edge of Si₀.₇₅Ge₀.₂₅, where that layer comes nearest to the bare defect, though a lone interstitial inside that layer counts from the edge at its own place. A built-in field makes that edge vary with depth, which moves any energy that changes the charge. A binding energy is what it takes to remove the passivant, and a reaction energy is negative where passivation gives energy off. An energy at an edge or at mid-gap has the Fermi level there in Si₀.₇₅Ge₀.₂₅, and each defect in its lowest held charge. Atoms keep their numbers in the clean stack, added ones follow those, and z runs across the layers. Each near atom is at its periodic image nearest the defect, so a bond may cross the cell's edge. An IAO charge is an atom's charge in our DFT code's intrinsic atomic orbitals.", "band_edges_eV": {"HSE06": {"Si₀.₇₅Ge₀.₂₅": {"valence": 0.0, "conduction": 0.9}, "amorphous SiO₂": {"valence": -3.9, "conduction": 3.57}}, "HISS": {"Si₀.₇₅Ge₀.₂₅": {"valence": 0.0, "conduction": 1.16}, "amorphous SiO₂": {"valence": -4.42, "conduction": 4.12}}, "TASK": {"Si₀.₇₅Ge₀.₂₅": {"valence": 0.0, "conduction": 0.82}, "amorphous SiO₂": {"valence": -3.68, "conduction": 4.81}}, "r²SCAN": {"Si₀.₇₅Ge₀.₂₅": {"valence": 0.0, "conduction": 0.55}, "amorphous SiO₂": {"valence": -3.3, "conduction": 3.06}}, "G₀W₀ from HSE06, in the bulk crystal, on HSE06's scale, with no like correction to the defect's levels": {"known_error": "G₀W₀'s edges aren't shown to be better than the hybrids'. It has no vertex terms or vibrations, its gap of Si is 1.41 eV, or 26% over the 1.12 measured at room temperature, and a start from r²SCAN made seven crystals' gaps 6 to 15% narrower.", "Si₀.₇₅Ge₀.₂₅": {"valence": -0.55, "conduction": 0.61}}}, "binding_energy_eV": {"against a free F atom": {"with both in charge 0": {"HSE06": 1.02, "HISS": 0.95, "r²SCAN": 1.14}, "at the valence edge": {"HSE06": 0.67, "HISS": 0.54, "r²SCAN": 1.01}, "at mid-gap": {"HSE06": 1.02, "HISS": 0.95, "r²SCAN": 1.14}, "at the conduction edge": {"HSE06": 1.02, "HISS": 0.95, "r²SCAN": 1.14}}, "against interstitial F, as found at one place 5.9 Å into the amorphous SiO₂": {"at the valence edge, where HSE06 gives that the charge −1": {"HSE06": -2.21, "r²SCAN": -2.44}, "at mid-gap, where HSE06 gives that the charge −1": {"HSE06": -2.31, "r²SCAN": -2.59}, "at the conduction edge, where HSE06 gives that the charge −1": {"HSE06": -2.75, "r²SCAN": -2.87}}}, "reaction_energy_at_mid-gap_eV": {"exchanging atoms with F₂ molecules": {"HSE06": -0.25, "HISS": -0.31, "r²SCAN": -0.28}, "from HF, giving off 1/2 H₂": {"HSE06": 2.66, "HISS": 2.74, "r²SCAN": 2.54}}, "effect on the gap of Si₀.₇₅Ge₀.₂₅": {"bare, it has a deep level in the gap, with a charge that has rebonded; with the passivant, it is neutral across the gap": ["HSE06", "HISS", "r²SCAN"]}, "lowest_held_charges_as_the_Fermi_level_rises_through_that_gap": {"bare": {"HSE06": ["+1", "0"], "HISS": ["+1", "0"], "TASK": ["+1", "0"], "r²SCAN": ["+1", "0"]}, "passivated": {"HSE06": ["0"], "HISS": ["0"], "r²SCAN": ["0"]}}, "charge_transition_levels_eV": {"bare": {"+1/0": {"HSE06": 0.35, "HISS": 0.42, "TASK": 0.18, "r²SCAN": 0.13}, "0/−1": {"HSE06": 1.11, "HISS": 1.38, "TASK": 0.86, "r²SCAN": 0.86}}, "passivated": "No deep level was found."}, "agreement_of_the_functionals": {"spread_of_the_binding_energy_at_mid-gap": "0.19 eV, or 19% of HSE06's binding energy", "all_give_the_reaction_with_the_elements_one_sign": true, "all_give_one_effect_on_the_gap": true}, "bare_at_mid-gap_in_HSE06": [{"charge": "0", "net_spin_moment_mu_B": 1, "atoms": [{"atom": "N130", "bonds_angstrom": {"Si3": 1.723, "Si160": 1.729, "Si1": 1.754}, "bond_angles_degrees": [117.3, 119.1, 119.7], "iao_charge": -1.07, "iao_charge_in_the_clean_stack": -1.04}, {"atom": "Si3", "bonds_angstrom": {"N130": 1.723, "Si4": 2.29, "Si14": 2.315}, "bond_angles_degrees": [112.1, 112.6, 123.1], "iao_charge": 0.36, "iao_charge_in_the_clean_stack": 0.4}, {"atom": "Si1", "bonds_angstrom": {"O199": 1.619, "N130": 1.754, "Si7": 2.3, "Si23": 2.386}, "bond_angles_degrees": [92.4, 101.0, 109.2, 110.3, 117.7, 126.0], "iao_charge": 0.92, "iao_charge_in_the_clean_stack": 0.51}], "new_bonds_angstrom": {"Si1–N130": 1.75}, "broken_bonds_angstrom": {"Si1–Si3": 3.0}, "largest_move_of_a_host_atom_angstrom": {"within 5 Å": 1.25, "beyond": 0.32}, "hirshfeld_spins": {"Si3": 0.5}, "hyperfine_couplings_MHz": [{"atom": "Si3", "isotope": "Si-29", "isotropic": -308.1, "principal_values": [-438.5, -244.4, -241.4]}, {"atom": "Si13", "isotope": "Si-29", "isotropic": -58.3, "principal_values": [-71.5, -52.1, -51.4]}, {"atom": "Si14", "isotope": "Si-29", "isotropic": -28.1, "principal_values": [-31.8, -27.8, -24.7]}, {"atom": "Ge29", "isotope": "Ge-73", "isotropic": -20.2, "principal_values": [-24.6, -18.3, -17.7]}], "localised_orbitals": [{"eV": -0.03, "spin": "up", "filling": 1.0, "share_on_the_near_atoms": 0.58, "largest_shares": {"Si3": 0.34, "Si14": 0.06}}], "included_correction_for_periodic_images_eV": 0.0}], "passivated_in_HSE06": [{"charge": "0", "net_spin_moment_mu_B": 0, "atoms": [{"atom": "F236", "bonds_angstrom": {"N130": 1.445}, "iao_charge": -0.24}, {"atom": "N130", "bonds_angstrom": {"F236": 1.445, "Si160": 1.725, "Si3": 1.748}, "bond_angles_degrees": [100.5, 102.9, 130.0], "iao_charge": -0.56, "iao_charge_in_the_clean_stack": -1.04}], "new_bonds_angstrom": {"N130–F236": 1.45}, "largest_move_of_a_host_atom_angstrom": {"within 5 Å": 0.26, "beyond": 0.08}, "included_correction_for_periodic_images_eV": 0.0, "near_atoms_angstrom": {"N130": [0.52, 0.05, 0.49], "F236": [-0.52, -0.05, -0.49], "Si3": [-0.4, -0.19, 1.96], "Si160": [1.42, 1.43, -0.04], "O180": [1.65, 1.09, -1.59], "O232": [1.02, -2.18, -1.4], "N129": [0.69, 2.99, 0.04], "Si1": [-1.66, 1.79, 1.94], "O199": [-2.55, 1.9, 0.57], "O221": [-1.37, -1.61, -2.45], "O224": [2.8, 1.46, 0.74], "Si4": [-1.45, -2.3, 1.83], "O171": [-0.7, 2.5, -2.18], "Si149": [-0.05, -2.51, -2.56], "O170": [-2.55, -2.55, 0.61], "O194": [3.02, -2.32, 0.31], "Si14": [1.14, -0.32, 3.73], "O191": [-2.39, 0.68, -3.17], "Si148": [-2.41, -0.89, -3.46]}}], "run_times": ["r²SCAN relaxation in our DFT code, 24 runs (234 to 236 atoms): 61 to 773 s each on 16 vCPUs (AMD EPYC, Intel Xeon, Intel Xeon 6975P-C).", "search of the defect's forms with the learned potential PET-MAD, 5 runs (234 to 236 atoms): 168 to 328 s each on 16 vCPUs (Intel Xeon).", "r²SCAN single point with a search for lower states in our DFT code, 5 runs (234 to 236 atoms): 116 to 326 s each on 16 vCPUs (AMD EPYC, Intel Xeon).", "r²SCAN rough single points on the proposed forms in our DFT code, 6 runs (234 to 236 atoms): 50 to 261 s each on 16 vCPUs (AMD EPYC, Intel Xeon, Intel Xeon 6975P-C).", "HSE06 relaxation in our DFT code, 5 runs (234 to 236 atoms): 268 to 704 s each on 16 vCPUs (AMD EPYC, Intel Xeon).", "HSE06 single point with a search for lower states in our DFT code, 4 runs (234 to 235 atoms): 30 to 37 s each on one H200.", "HISS single point with a search for lower states in our DFT code, 4 runs (234 to 235 atoms): 46 to 57 s each on one H200.", "TASK single point with a search for lower states in our DFT code, 4 runs (234 to 235 atoms): 108 to 221 s each on 16 vCPUs (AMD EPYC, Intel Xeon).", "r²SCAN relaxation in our DFT code (235 atoms): 11 s on one H100.", "relaxations with a learned potential, and not DFT, 4 runs (235 to 236 atoms): 5 to 17 s each on one shared H100.", "r²SCAN single point with a search for lower states in our DFT code (235 atoms): 12 s on one H100.", "HSE06 relaxation in our DFT code (235 atoms): 17 s on one H100.", "HSE06 single point with a search for lower states in our DFT code (235 atoms): 35 s on one H100.", "HISS single point with a search for lower states in our DFT code (235 atoms): 50 s on one H100.", "HSE06 single point with a search for lower states in our DFT code (236 atoms): 669 s on 32 vCPUs (AMD EPYC)."]}